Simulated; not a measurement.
{"formula": "YIr2Si2", "space_group": "P4/nmm", "property": "surface energy and work function", "of": {"face": "(1 0 0)", "termination": "YIr2Si2, with YIr2Si2 at 2.05 Å beneath it as cut"}, "method": {"name": "r²SCAN on a slab", "program": "dft", "known_error": "In our r²SCAN tests, work functions were 0.2 eV too low on average and up to 0.7 (37 faces of 16 crystals), and five elements' mean surface energies within 21% of measurement; compounds' are untested."}, "notes": ["The surface stress is rough: in our test on one face of a metal, it went from 0.8 to 1.9 N/m with the mesh and the thickness.", "The cut breaks 14.9 Y–Ir (3.12 to 3.23 Å), 14.9 Y–Si (3.15 to 3.17 Å), 9.9 Ir–Si (2.41 to 2.42 Å) and 5.0 Ir–Ir (2.90 Å) bonds per nm², for the two new faces together.", "The slab is bare and stoichiometric. A learned potential (PET-OMat) chose its cut and starting positions, from which r²SCAN relaxed it. A reconstruction may have been missed, and no other thickness was tried.", "The values leave out spin–orbit coupling.", "The remaining notes are on the crystal's structure and ground state.", "A real form can lie above another if it is made at high pressure or temperature. DFT can also misrank two forms, as r²SCAN puts rutile above anatase, and hcp Co above bcc."], "caution": "The crystal's structure or ground state is in some doubt; see the notes after the results.", "values": {"surface_energy_J_per_m2": 1.87, "work_function_eV": 4.33, "tensile_surface_stress_averaged_over_directions_N_per_m": 2.4, "outer_atoms_move_out_from_slab_middle_A": {"Y": -0.19, "Ir": {"least": -0.22, "greatest": 0.14}, "Si": 0.06}}, "structure": {"origin_choice": 2, "cell": {"a": 4.108, "c": 9.819}, "sites": [["Y", "2c", 0.25, 0.25, 0.2541], ["Ir", "2a", 0.75, 0.25, 0], ["Ir", "2c", 0.25, 0.25, 0.6288], ["Si", "2b", 0.75, 0.25, 0.5], ["Si", "2c", 0.25, 0.25, 0.8696]], "relaxed_in": "r²SCAN", "starting_structure": "a measured one from the Crystallography Open Database", "slab": {"atoms": 30, "thickness_A": 12.3, "surface_cell": {"a": 4.11, "b": 9.82, "gamma": 90.0}}}, "ground_state": {"method": "r²SCAN", "program": "dft", "energy_above_hull_meV_per_atom": 28, "magnetic_order": "none"}, "notes_on_the_results": {"notes": ["The remaining notes are on the crystal's structure and ground state.", "The crystal lies 28 meV per atom above another structure of this formula, one from the Materials Project in space group I4/mmm."]}, "run_times": {"this_property": ["The learned potential PET-OMat, first guess at the structure, which DFT may not use (10 atoms): 8 s on 4 vCPUs (Intel Xeon).", "The learned potential PET-OMat, screening and relaxations of candidate slabs, 3 runs (at most 112 atoms): from 25 s (1 face) to 3.6 min (13 faces) on 16 vCPUs (AMD EPYC), summing to 4.8 min.", "r²SCAN relaxation in a fixed cell, 5 runs (cell with vacuum): from 19 s (40 atoms, 49 k-points, 5 steps) to 2.4 min (30 atoms, 36 k-points, 7 steps) on 16 vCPUs, summing to 4.7 min.", "r²SCAN single point, 9 runs: from 11 s (20 atoms, 700 k-points) to 1.7 min (30 atoms, 84 k-points, cell with vacuum) on 16 vCPUs, summing to 6.1 min.", "Together these used 4.2 vCPU-hours.", "These runs were for 5 cuts of its faces together."]}}